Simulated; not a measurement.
{"formula": "LaMgNiGa2", "space_group": "Imm2", "property": "electric field gradients and quadrupole couplings", "method": {"name": "r²SCAN", "program": "our DFT code", "known_error": "In our tests on 74 crystals, 83 quadrupole couplings of various elements lay typically 10% from the measured ones, and within 25% four times in five, though small ones can be far off."}, "notes": ["The gradients are for atoms at rest. Vzz is the tensor's principal value of largest size. A coupling is the size of eQVzz/h, for the isotope's tabulated quadrupole moment Q (Stone, IAEA, INDC(NDS)-0833, 2021). A site's number counts its element's sites in the structure's order.", "The gradient at Ni is less sure than the known error says. In our repeats of gradients over 0.3 × 10²¹ V/m² that passed our other checks, our DFT code's and VASP's sizes differed by over a quarter at 17 of 48 sites of Ni and 12 of 44 of Ir, against 4% of all others."], "caution": "Some of these results are doubtful; see the notes after them.", "structure": {"cell": {"a": 4.253, "b": 4.295, "c": 10.83}, "sites": [["La", "2a", 0, 0, 0], ["Mg", "2b", 0, 0.5, 0.2458], ["Ni", "2a", 0, 0, 0.6174], ["Ga", "2a", 0, 0, 0.3997], ["Ga", "2b", 0, 0.5, 0.7399]], "relaxed_in": "r²SCAN", "starting_structure": "a calculated one from the Alexandria database"}, "values": {"sites": {"La": {"Vzz_1e21_V_per_m2": 11.6, "asymmetry": 0.29, "isotope": "139La", "quadrupole_coupling_size_MHz": 57.6, "highest_NQR_line_MHz": 12.2}, "Mg": {"Vzz_1e21_V_per_m2": 0.63, "asymmetry": 0.76, "isotope": "25Mg", "quadrupole_coupling_size_MHz": 3.02, "highest_NQR_line_MHz": 0.83}, "Ni": {"Vzz_1e21_V_per_m2": 2.23, "asymmetry": 0.56, "isotope": "61Ni", "quadrupole_coupling_size_MHz": 8.75, "highest_NQR_line_MHz": 4.6}, "Ga1": {"Vzz_1e21_V_per_m2": 2.1, "asymmetry": 0.63, "Vzz_axis": "along a", "isotope": "69Ga", "quadrupole_coupling_size_MHz": 8.68, "highest_NQR_line_MHz": 4.62}, "Ga2": {"Vzz_1e21_V_per_m2": 3.67, "asymmetry": 0.79, "Vzz_axis": "along a", "isotope": "69Ga", "quadrupole_coupling_size_MHz": 15.2, "highest_NQR_line_MHz": 8.34}}}, "ground_state": {"method": "r²SCAN", "program": "our DFT code", "energy_above_hull_meV_per_atom": 71, "magnetic_order": "none"}, "notes_on_the_results": {"notes": ["By Löwdin's projections, Ga1's p orbital along the axis of Vzz holds 0.79 electrons, and the two across it 0.90 each on average; Ga2's p orbital along the axis of Vzz holds 0.82 electrons, and the two across it 0.90 each on average. These counts move charge from anions to cations, so they compare only between sites with like neighbours, and to about 0.03 electron. In our tests an imbalance of under 0.2 electron followed the gradient poorly.", "At La, Mg and Ni, a coarser mesh of k-points may change the gradient by up to a quarter, or by 0.04 × 10²¹ V/m² where it is small."]}, "run_times": {"this_property": ["Our DFT code, r²SCAN single point with electric field gradients (5 atoms, 4,000 k-points): 32 s on 16 vCPUs (AMD EPYC).", "Our DFT code, r²SCAN single point with electric field gradients (5 atoms, 1,944 k-points): 67 s on 4 vCPUs (Intel Xeon).", "Our DFT code, r²SCAN single point (5 atoms, 864 k-points): 31 s on 4 vCPUs (AMD EPYC).", "Together these used 15 vCPU-minutes."]}}